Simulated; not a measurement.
{"formula": "Ba2NiOsO6", "space_group": "P-3m1", "property": "magnetocrystalline anisotropy and orbital moments", "method": {"name": "r²SCAN with spin–orbit coupling, by second variation with a local stand-in for r²SCAN's exchange–correlation kernel in the spins' response", "program": "dft", "known_error": "On 20 ferromagnetic metals in our tests, given their measured structures and orders, it had the measured easy direction for 15 and the anisotropy constant within a factor of two for 10, but another order can reverse its sign."}, "notes": ["These values belong to the calculated collinear order, which may well not be the real one, and another order would have others.", "The finest k-mesh has 1,152 points, with 217 empty bands and a smearing of 0.1 eV.", "The remaining notes are on the crystal's structure and ground state.", "The magnetic orders were compared without spin–orbit coupling, which is strong on Os, and can change which is lowest.", "r²SCAN+U can choose the wrong magnetic order, or give one to a crystal that really has none."], "caution": "The crystal's structure or ground state is in some doubt; see the notes after the results.", "values": {"anisotropy_constant_MJ_per_m3": null}, "structure": {"cell": {"a": 5.742, "c": 14.095}, "sites": [["Ba", "2c", 0, 0, 0.2489], ["Ba", "2d", "1/3", "2/3", 0.0901], ["Ba", "2d", "1/3", "2/3", 0.4032], ["Ni", "1a", 0, 0, 0], ["Ni", "2d", "1/3", "2/3", 0.6516], ["Os", "1b", 0, 0, 0.5], ["Os", "2d", "1/3", "2/3", 0.8417], ["O", "6i", 0.1588, 0.8412, 0.5772], ["O", "6i", 0.1722, 0.8278, 0.9166], ["O", "6i", 0.5145, 0.4855, 0.2449]], "relaxed_in": "r²SCAN+U (U = 2.4 eV on Ni)", "starting_structure": "a measured one from the Crystallography Open Database"}, "ground_state": {"method": "r²SCAN+U", "program": "dft", "energy_above_hull_meV_per_atom": 0, "magnetic_order": "ferrimagnetic", "kind_of_order_is_decided_in_this_method": false}, "notes_on_the_results": {"notes": ["None of the figures below is given as a value, since it is an oxide or a halide that comes out as a metal, which is often false and then spoils the anisotropy.", "Spin–orbit coupling is added to the collinear state by second variation. In r²SCAN the spin moments within atomic spheres are Ni1 1.73, Ni2 −1.61, Os1 −0.79, Os2 0.91, O1 −0.11, O2 0.13 μB. This calculation leaves out the U, so its moments and gap differ from the ground state's. The magnetic atoms are taken to be those of Ni1, Ni2, Os1 and Os2.", "The easy axis comes out as c. Spins at right angles to it, along a, cost 7.78 meV per magnetic atom more, so K = 18.59 MJ/m³, to within about 2.97 from the k-points and their smearing.", "Orbital moments within atomic spheres, in second variation, with the spins along c and then along a, and positive where parallel to the atom's spin: Ni1 0.079 and 0.084; Ni2 0.112 and 0.076; Os1 −0.387 and −0.290; Os2 −0.285 and −0.243; O1 −0.021 and −0.011; O2 −0.008 and −0.014 μB.", "In the calculated order, spins are opposed in all of the Ni2–Os2 pairs at 2.68 Å. An element's sites are numbered as they come in the structure. The real crystal's pattern can be another.", "The remaining notes are on the crystal's structure and ground state.", "The magnetic order is undecided, since the lowest states are too close to rank with confidence.", "The Os ions lie on a symmetry axis and, by a rough count from the net moment, may have their d level partly filled. Uniform strains that split it led to no clearly lower state, but no run started from a Jahn–Teller distortion that alternates from ion to ion. So r²SCAN+U could have missed a gap that needs such a distortion, or an order of the orbitals or charges.", "The ground state's Fermi level lies about 0.2 eV below a gap of about 0.5 eV, with 3 holes between them for every 30 atoms.", "The crystal comes out as a metal with its U, which suits insulators: a U favours moments, and an order of charges or orbitals that would open a gap can be missed.", "Spin–orbit coupling takes the ground state's density of states at the Fermi level from 0.53 to 0.37 per eV per atom. So large a change may come from a sharp peak, and is then unreliable."]}, "run_times": {"this_property": ["r²SCAN single point with force-theorem magnetic anisotropy, 2 runs (30 atoms, 144 k-points, spin-polarised): 2.0 min and 4.3 min (1,152-point k-mesh for the non-self-consistent bands) on 16 vCPUs (AMD EPYC).", "pymatgen, Ewald sums of magnetic dipoles: 1 s on 4 vCPUs (AMD EPYC).", "Together these used 1.7 vCPU-hours."]}}